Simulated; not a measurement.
{"formula": "SnTa2O6", "space_group": "C2/c", "property": "relaxed structure and formation energy", "method": {"name": "r²SCAN", "program": "dft", "known_error": "On oxides and halides in our tests, it missed measured formation enthalpies by 0.07 eV per atom and volumes by 1% on average. Its competing phases and elements may have used one too. Put on one zero, their energies agreed within 0.13 meV per atom in nine of ten, but about one magnetic run in fifty ended in another state."}, "notes": ["A learned potential took the relaxation's first steps, and DFT finished it. No distortion of lower symmetry was looked for, except any that an order of spins or orbitals brings, so the crystal may be unstable against one.", "The values with spin–orbit coupling rest on a further run, with no atom moved. All the others leave it out.", "The hull is built from a list of measured and predicted phases of these elements, in the same method. Most of those were relaxed by a learned potential and then loosely by DFT, which in a few left the potential's cell as it was.", "In our tests the cohesive energies of 22 transition metals missed by 0.4 eV per atom on average, and a compound carries its elements' errors in proportion.", "A label such as O1 counts that element's sites, in the structure's order.", "The formation energy is relative to grey Sn, bcc Ta and O₂ molecules.", "Our list of phases has no other structure of this formula, so none was compared.", "The gap in r²SCAN is typically 20 to 30% too narrow, by our tests."], "values": {"formation_energy_eV_per_atom": -2.743, "energy_above_hull_meV_per_atom": 0, "cohesive_energy_eV_per_atom": 6.77, "band_gap_eV": 2.45, "gap_is_direct": false, "least_direct_gap_eV": 2.47, "density_g_per_cm3": 8.2, "volume_Å3_per_atom": 12.97, "magnetic_order": "none", "formation_energy_with_spin_orbit_eV_per_atom": -2.736, "band_gap_with_spin_orbit_eV": 2.4, "least_direct_gap_with_spin_orbit_eV": 2.42, "dimensions_of_bonding": 3, "is_polar": false, "nearest_neighbours_Å": {"Ta–O": 1.87, "Sn–O": 2.16}, "neighbours": {"Sn": "4 O (2 at 2.16 and 2 at 2.38 Å) [SnO₄, all to one side, with angles of 77, 79, 92 and 144°]", "Ta": "6 O at 1.87 to 2.15 Å [TaO₆ octahedron, uneven bonds, angles 77 to 100°]", "O1": "1 Ta at 1.88 Å and 2 Sn at 2.16 and 2.38 Å", "O2": "2 Ta at 1.87 and 1.99 Å (151° apart)", "O3": "3 Ta (1 at 1.99, 1 at 2.14 and 1 at 2.15 Å)"}, "shortest_distances_of_other_pairs_Å": {"Ta–Ta": 3.35, "Sn–Sn": 3.56, "Sn–Ta": 3.68}, "lowest_mixture_of_other_formulas": [{"formula": "Ta2O5", "space_group": "C2/c", "share_of_atoms": 0.778, "formation_energy_eV_per_atom": -3.09, "structure_is_by_analogy": true}, {"formula": "SnO2", "space_group": "P4_2/mnm", "share_of_atoms": 0.167, "formation_energy_eV_per_atom": -1.869, "structure_is_from": "the Materials Project"}, {"formula": "Sn", "share_of_atoms": 0.056}], "energy_above_that_mixture_meV_per_atom": -28}, "measured": ["Measured on Ta2SnO6 (Cc): volume 12.85 Å³/atom (diffraction)."], "structure": {"cell": {"a": 17.264, "b": 4.87, "c": 5.556, "beta": 91.38}, "sites": [["Sn", "4e", 0, 0.2289, 0.25], ["Ta", "8f", 0.1699, 0.2434, 0.6635], ["O", "8f", 0.073, 0.08, 0.5945], ["O", "8f", 0.1442, 0.4594, 0.928], ["O", "8f", 0.2188, 0.062, 0.3515]], "relaxed_in": "r²SCAN", "before_relaxation": {"source": "a calculated one from the Materials Project", "space_group": "Cc", "cell": {"a": 17.433, "b": 4.923, "c": 5.622, "beta": 91.43}, "sites": [["Sn", "4a", 0, 0.2303, 0], ["Ta", "4a", 0.1698, 0.2443, 0.4019], ["Ta", "4a", 0.3293, 0.2557, 0.0734], ["O", "4a", 0.0722, 0.0823, 0.3371], ["O", "4a", 0.1428, 0.4644, 0.6614], ["O", "4a", 0.2178, 0.0591, 0.0902], ["O", "4a", 0.28, 0.4394, 0.384], ["O", "4a", 0.3548, 0.0421, 0.8075], ["O", "4a", 0.4258, 0.4161, 0.1423]]}}, "notes_on_the_results": {"notes": ["The crystal's relaxation began in space group Cc with 18 atoms in the primitive cell, and ended within 0.03 Å of the higher symmetry of space group C2/c.", "Through its 4 O, Sn shares edges with 2 Sn, and corners with 4 Ta. Through its 6 O, Ta shares an edge with 1 Ta, and corners with 2 Sn and 6 Ta (Ta–O–Ta 124 to 151°).", "The relaxed crystal is itself among the listed phases, one from the Materials Project, and the Materials Project or the COD lists a sample in that entry's space group, which needn't be the relaxed crystal's.", "No moments survive from a start with parallel spins.", "The band gap is indirect, from the zone-boundary point k = (1, 0, 0) to a point near k = (0.89, 0.22, −0.08). The least direct gap lies at a point near k = (1, 0.11, 0). Here k is in the reciprocal axes of the conventional cell."]}, "run_times": {"relaxation_and_ground_state": ["r²SCAN single point, 2 runs (18 atoms): 10 s (32 k-points) and 11 s (36 k-points, spin-polarised) on 4 vCPUs.", "r²SCAN single point (18 atoms, 196 k-points): 5 s on 16 vCPUs (AMD EPYC).", "r²SCAN relaxation (18 atoms, 36 k-points, 8 steps): 18 s on 16 vCPUs (AMD EPYC).", "r²SCAN single point with band energies, 2 runs (18 atoms, 36 k-points): 4 s (bands at 45 k-points) and 5 s (bands at 94 k-points) on 16 vCPUs (AMD EPYC).", "r²SCAN single point with band energies (18 atoms, 36 k-points, bands at 15 k-points): 12 s on 4 vCPUs (Intel Xeon).", "r²SCAN+SOC single point with band energies (18 atoms, 32 k-points, bands at 14 k-points): 16 s on 16 vCPUs (AMD EPYC).", "Together these used 15 vCPU-minutes."]}}